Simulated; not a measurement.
{"material": "amorphous SiO₂/largely crystalline HfO₂ with an oxide layer of 75% Ag and 25% Ti", "family": "dipole layers between amorphous silica and largely crystalline hafnia", "design": {"dopant": "Ag", "codopant": "Ti", "share": 25}, "added_cations_1e14_per_cm2": {"Ag": 5.44, "Ti": 1.81}, "method": "Learned potentials made this structure. NEP89 quenched the two films, and PET-MAD relaxed them, and then, with every mass set to 25 u, melted the middle of the stack at 5000 K, held it at 3200 K for 4.5 ps, cooled it to 1400 K in 9 ps and then to 100 K, and relaxed it. r²SCAN at 500 eV (PAW, Γ point, dipole correction) then relaxed it for up to 12 steps, towards 0.12 eV/Å. Atoms tagged 0 stayed where the potentials put them, and those tagged 2 moved as one body. The undoped stacks' and crystalline oxides' values were calculated beforehand in the DFT code, with the same PAW files. A threshold shift is the vacuum step of a blank, which is the same stack with a layer of HfO₂, less this stack's.", "check_against_measurements": "This method missed its check: for six elements, differences between mean shifts were 0.32 V off, where 0.25 was allowed and predicting no change gives 0.44. That supports a large change's direction, and not its size. The other quantities are unchecked. No measured shift was compared for Ag. Measured with Ti alone, in other stacks: about +0.25 V for 1 nm of its oxide (Maeng et al., Applied Physics Letters 96, 082905, 2010).", "limits": "There is no silicon channel, gate metal or fixed charge, and the layer was put at the interface by hand. The potentials have no explicit long-range electrostatics. PET-MAD's energies favour large dipoles more than r²SCAN's do, so it probably exaggerates differences between layers. The slab's free faces can set its gap. The melt's height is fixed by an assumed volume for each oxide, which the added thickness mostly repeats.", "note": "This is one small glass. Its step scatters from glass to glass by 0.6 to 1.2 V, depending on the layer, so only the mean of many is a prediction. A state's shares are as the DFT code divides it among the atoms, and another division would give other shares.", "zero_of_the_shifts": "The blank only adds HfO₂ to HfO₂, which should shift nothing, yet its vacuum step lies 0.26 ± 0.05 V from that of the stack with no layer, for an unknown cause. So the zero of these shifts is unsure by about that much, and those from the blank were mostly more negative than the measured ones.", "threshold_shift_of_all_cells_V": {"mean": -0.882, "standard_error": 0.079, "cells": 122, "mean_from_the_stack_with_no_layer": -0.603}, "r2SCAN": {"vacuum_step_hafnia_less_silica_eV": -0.082, "slab_gap_eV": 1.67, "highest_filled_state_shares": {"Si": 0.0, "O": 0.43, "Hf": 0.05, "Ag": 0.52, "Ti": 0.0}, "lowest_empty_state_shares": {"Si": 0.03, "O": 0.37, "Hf": 0.03, "Ag": 0.53, "Ti": 0.04}, "threshold_shift_V": -2.32, "largest_force_left_eV_per_angstrom": 0.98, "dopants": {"Ag": {"effective_coordination_number": 3.37, "oxygen_bond_angstrom": 2.357, "share_of_its_oxygens_on_Si": 0.57, "share_of_its_oxygens_on_Hf": 0.48}, "Ti": {"effective_coordination_number": 4.45, "oxygen_bond_angstrom": 1.869, "share_of_its_oxygens_on_Si": 0.4, "share_of_its_oxygens_on_Hf": 0.7}}, "Si_O_Si_bridges": 45, "oxygens_on_one_Si": 7, "O_O_bonds": 0}, "structure_from_the_learned_potentials": {"cell_angstrom": [10.5, 10.5, 29.0], "elements": "Si O O O O O Si Si Si O O Si O O O O Si O Si O O Si Si O O O Si O O Si O O Si Si O Si O Si O O Si Si Si O O O O O Si O O O O O O O O O Si O O O Si O Si O Si O O O Si O Hf Hf Hf O O O O O O O O O O O O Hf Hf Hf O O Hf Hf Hf O Hf Hf O Hf Hf O O O O O Hf O O O Hf Hf O Hf O O O Hf O Hf O O O O O O O O Hf O O O O O O Hf Hf Hf O Hf O O O O Ag O O Ti Ti Ag O Ag O O Ag Ag Ag O O", "tags": "111000101110100101011000000101000111100011001001010100101011011010010101222211222112211111121122212121211122111121112212211112222212212122211122111111111111111", "positions_angstrom": [[8.847, 5.672, 11.738], [8.989, 5.329, 10.129], [4.438, 0.85, 10.541], [1.648, 9.165, 5.861], [3.771, 7.743, 5.483], [7.476, 1.032, 6.124], [3.544, 1.172, 14.849], [8.667, 5.42, 8.537], [6.639, 7.576, 12.593], [4.989, 0.9, 15.476], [3.375, 5.721, 11.657], [5.131, 8.196, 6.27], [0.537, 10.284, 13.161], [7.151, 5.95, 8.417], [3.136, 3.356, 7.426], [7.05, 8.817, 11.51], [9.757, 3.975, 6.515], [7.365, 6.262, 11.955], [4.71, 3.02, 7.398], [2.481, 10.456, 15.27], [2.118, 4.133, 9.696], [0.182, 9.459, 6.477], [2.316, 7.725, 6.179], [6.136, 0.165, 8.146], [9.752, 8.157, 6.14], [8.655, 4.036, 7.703], [6.038, 0.501, 6.587], [3.594, 1.228, 13.155], [9.465, 2.635, 5.71], [0.024, 3.651, 13.023], [4.958, 1.707, 6.46], [1.26, 6.576, 5.76], [10.224, 6.617, 6.325], [4.419, 0.247, 12.122], [0.006, 2.127, 12.538], [3.604, 7.65, 11.766], [9.959, 6.707, 12.337], [5.891, 5.716, 7.428], [1.317, 1.88, 8.728], [0.708, 3.971, 7.232], [5.654, 1.19, 9.447], [2.014, 5.151, 10.981], [0.189, 0.71, 8.887], [9.818, 6.382, 7.896], [8.604, 0.308, 12.318], [0.458, 9.828, 8.053], [9.933, 0.17, 5.761], [5.032, 7.303, 12.58], [9.016, 1.282, 6.478], [0.346, 3.808, 14.604], [6.062, 6.858, 6.254], [10.495, 0.711, 10.474], [9.345, 1.273, 8.098], [4.539, 5.926, 8.32], [3.675, 7.724, 10.128], [2.402, 7.455, 7.79], [2.026, 7.676, 12.42], [9.585, 5.311, 5.587], [10.171, 0.594, 12.077], [1.281, 4.285, 12.166], [4.741, 8.423, 7.841], [5.943, 0.316, 12.673], [0.651, 7.512, 11.517], [5.104, 2.772, 8.943], [7.18, 10.454, 11.708], [5.697, 9.625, 5.764], [1.774, 3.389, 8.297], [9.114, 4.31, 12.575], [5.662, 4.224, 6.829], [3.769, 9.321, 12.053], [3.788, 7.325, 8.596], [6.98, 0.893, 10.366], [4.357, 4.51, 23.077], [7.857, 9.763, 23.095], [6.106, 1.846, 21.98], [7.857, 0.731, 21.703], [0.969, 10.046, 17.702], [7.946, 7.491, 17.789], [6.108, 8.468, 23.464], [4.358, 3.257, 21.492], [7.86, 8.512, 21.51], [2.494, 5.252, 15.92], [9.264, 6.299, 16.086], [6.104, 5.658, 23.51], [6.103, 0.412, 23.516], [2.615, 9.779, 19.641], [6.12, 2.61, 19.856], [2.623, 5.939, 18.167], [4.373, 8.587, 19.281], [8.27, 8.044, 15.766], [6.054, 7.426, 19.891], [4.357, 0.73, 21.695], [9.455, 5.982, 18.093], [0.839, 3.425, 19.369], [4.356, 9.765, 23.092], [0.856, 0.731, 21.696], [0.856, 4.512, 23.082], [7.967, 3.197, 19.276], [4.359, 8.51, 21.509], [5.989, 0.478, 17.26], [7.855, 4.51, 23.081], [2.648, 7.278, 19.823], [2.607, 0.414, 23.513], [7.311, 9.707, 16.487], [10.037, 0.935, 15.769], [0.848, 7.175, 17.954], [2.608, 7.1, 21.989], [9.603, 3.218, 23.456], [9.723, 1.972, 19.669], [9.416, 9.791, 19.08], [4.248, 3.288, 19.348], [0.802, 8.641, 19.304], [9.61, 8.471, 23.466], [7.726, 8.637, 19.419], [0.797, 4.634, 17.612], [10.114, 8.734, 15.315], [7.857, 5.986, 21.697], [9.606, 1.849, 21.984], [2.471, 4.56, 19.665], [9.608, 7.102, 21.99], [2.608, 5.659, 23.51], [4.198, 9.901, 17.626], [6.194, 9.911, 19.105], [9.569, 7.327, 19.838], [2.554, 2.003, 19.829], [2.608, 3.219, 23.448], [0.852, 3.258, 21.498], [9.608, 0.414, 23.517], [2.607, 1.848, 21.979], [7.856, 3.259, 21.495], [4.353, 1.871, 17.953], [9.606, 5.659, 23.51], [0.858, 5.983, 21.696], [1.118, 6.36, 10.421], [0.857, 8.509, 21.508], [9.777, 0.861, 17.831], [0.857, 9.765, 23.091], [6.107, 7.101, 21.989], [6.106, 3.216, 23.449], [2.669, 0.671, 18.21], [7.782, 4.706, 18.048], [9.678, 4.519, 19.606], [4.358, 5.984, 21.692], [2.607, 8.471, 23.462], [6.043, 6.016, 17.582], [7.194, 7.841, 14.079], [4.065, 7.328, 17.668], [0.564, 10.236, 15.011], [1.497, 3.698, 16.023], [2.291, 2.057, 11.241], [2.766, 2.517, 15.358], [8.793, 8.361, 9.649], [0.03, 8.787, 10.852], [4.321, 4.735, 18.047], [3.355, 8.433, 15.894], [0.908, 6.82, 15.293], [3.18, 5.551, 13.906], [7.827, 1.656, 17.833], [1.06, 2.156, 17.664]]}, "structure_after_r2SCAN": {"cell_angstrom": [10.5, 10.5, 29.0], "elements": "Si O O O O O Si Si Si O O Si O O O O Si O Si O O Si Si O O O Si O O Si O O Si Si O Si O Si O O Si Si Si O O O O O Si O O O O O O O O O Si O O O Si O Si O Si O O O Si O Hf Hf Hf O O O O O O O O O O O O Hf Hf Hf O O Hf Hf Hf O Hf Hf O Hf Hf O O O O O Hf O O O Hf Hf O Hf O O O Hf O Hf O O O O O O O O Hf O O O O O O Hf Hf Hf O Hf O O O O Ag O O Ti Ti Ag O Ag O O Ag Ag Ag O O", "tags": "111000101110100101011000000101000111100011001001010100101011011010010101222211222112211111121122212121211122111121112212211112222212212122211122111111111111111", "positions_angstrom": [[8.583, 5.81, 11.642], [8.879, 5.284, 10.126], [4.398, 0.68, 10.379], [1.648, 9.165, 5.861], [3.771, 7.743, 5.483], [7.476, 1.032, 6.124], [3.413, 1.51, 14.48], [8.667, 5.42, 8.537], [6.297, 7.634, 12.339], [4.867, 1.099, 15.022], [2.953, 5.821, 11.692], [5.131, 8.196, 6.27], [0.544, 10.799, 13.012], [7.151, 5.95, 8.417], [3.136, 3.356, 7.426], [6.584, 8.858, 11.225], [9.757, 3.975, 6.515], [7.078, 6.374, 11.694], [4.71, 3.02, 7.398], [2.292, 10.975, 15.112], [2.075, 4.163, 9.676], [0.182, 9.459, 6.477], [2.316, 7.725, 6.179], [6.136, 0.165, 8.146], [9.752, 8.157, 6.14], [8.655, 4.036, 7.703], [6.038, 0.501, 6.587], [3.448, 1.298, 12.81], [9.465, 2.635, 5.71], [-0.485, 3.659, 12.8], [4.958, 1.707, 6.46], [1.26, 6.576, 5.76], [10.224, 6.617, 6.325], [4.315, 0.196, 11.97], [-0.99, 2.256, 12.189], [3.277, 7.616, 11.698], [9.673, 6.892, 12.16], [5.891, 5.716, 7.428], [1.317, 1.88, 8.728], [0.708, 3.971, 7.232], [5.628, 1.19, 9.414], [1.703, 5.146, 10.93], [0.189, 0.71, 8.887], [9.818, 6.382, 7.896], [8.506, -0.12, 12.174], [0.458, 9.828, 8.053], [9.933, 0.17, 5.761], [4.736, 7.176, 12.505], [9.016, 1.282, 6.478], [-0.003, 3.585, 14.32], [6.062, 6.858, 6.254], [10.488, 0.707, 10.464], [9.345, 1.273, 8.098], [4.539, 5.926, 8.32], [3.601, 7.733, 10.105], [2.402, 7.455, 7.79], [1.663, 7.92, 12.111], [9.585, 5.311, 5.587], [9.894, 0.706, 11.986], [0.822, 4.188, 11.925], [4.741, 8.423, 7.841], [5.823, 0.338, 12.587], [0.331, 7.585, 11.194], [5.104, 2.772, 8.943], [7.02, 10.42, 11.598], [5.697, 9.625, 5.764], [1.774, 3.389, 8.297], [8.71, 4.566, 12.624], [5.662, 4.224, 6.829], [3.659, 9.271, 12.112], [3.788, 7.325, 8.596], [6.95, 0.992, 10.357], [3.941, 4.538, 22.396], [7.441, 9.791, 22.414], [5.691, 1.874, 21.299], [7.441, 0.759, 21.021], [0.461, 10.237, 16.982], [7.578, 7.513, 17.111], [5.693, 8.497, 22.783], [3.942, 3.286, 20.811], [7.445, 8.54, 20.828], [2.078, 5.493, 15.456], [9.052, 6.446, 15.434], [5.689, 5.686, 22.828], [5.688, 0.44, 22.835], [2.19, 9.809, 18.87], [5.707, 2.666, 19.194], [2.218, 6.032, 17.577], [3.988, 8.627, 18.631], [8.175, 8.152, 15.283], [5.666, 7.458, 19.187], [3.941, 0.758, 21.014], [9.12, 6.003, 17.496], [0.459, 3.424, 18.668], [3.94, 9.793, 22.411], [0.441, 0.76, 21.014], [0.441, 4.54, 22.401], [7.559, 3.356, 18.638], [3.943, 8.538, 20.827], [5.605, 0.695, 16.881], [7.44, 4.538, 22.399], [2.259, 7.338, 19.199], [2.191, 0.443, 22.832], [7.462, 9.933, 16.492], [9.549, 1.1, 15.245], [0.464, 7.333, 17.314], [2.193, 7.128, 21.308], [9.188, 3.246, 22.774], [9.283, 2.02, 18.851], [9.104, 9.809, 18.721], [3.831, 3.365, 18.722], [0.406, 8.749, 18.688], [9.194, 8.499, 22.784], [7.321, 8.671, 18.722], [0.37, 4.762, 17.039], [9.947, 8.936, 14.718], [7.442, 6.014, 21.016], [9.19, 1.877, 21.303], [2.061, 4.599, 19.033], [9.192, 7.13, 21.309], [2.193, 5.687, 22.829], [3.916, 9.939, 16.971], [5.776, 9.998, 18.605], [9.144, 7.314, 19.169], [2.156, 2.031, 19.151], [2.192, 3.247, 22.766], [0.436, 3.286, 20.817], [9.192, 0.442, 22.836], [2.191, 1.876, 21.297], [7.44, 3.287, 20.814], [4.025, 1.918, 17.338], [9.191, 5.687, 22.829], [0.443, 6.011, 21.015], [0.851, 6.326, 10.268], [0.441, 8.537, 20.827], [8.927, 0.698, 17.188], [0.441, 9.793, 22.41], [5.692, 7.129, 21.307], [5.69, 3.245, 22.768], [2.305, 0.729, 17.455], [7.398, 4.853, 17.396], [9.295, 4.556, 19.0], [3.942, 6.012, 21.01], [2.191, 8.499, 22.781], [5.595, 6.027, 16.575], [6.855, 8.056, 13.781], [3.637, 7.415, 17.025], [0.333, 10.502, 14.892], [1.291, 3.764, 15.565], [1.939, 2.069, 11.352], [2.833, 3.004, 14.702], [8.247, 8.433, 9.452], [-0.333, 8.716, 10.338], [3.932, 4.815, 17.447], [3.316, 8.577, 15.096], [0.805, 7.113, 14.674], [3.863, 5.787, 14.085], [7.263, 1.925, 17.186], [1.088, 2.4, 16.849]]}, "run_times": ["melt and quench of 2 cells with the learned potential PET-MAD, 64 runs (159 atoms): 2,038 to 5,096 s each on 4 vCPUs (AMD EPYC, Intel Xeon).", "r²SCAN relaxation, 122 runs (159 atoms): 91 to 1,051 s each on 16 vCPUs (AMD EPYC, Intel Xeon).", "HSE06 single point, 4 runs (159 atoms): 439 to 852 s each on 16 vCPUs (AMD EPYC, Intel Xeon)."]}